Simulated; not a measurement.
{"formula": "ZrAt2Cl", "space_group": "Cmcm", "property": "relaxed structure and formation energy", "method": {"name": "r²SCAN+rVV10", "program": "our DFT code", "known_error": "On crystals of molecules or chains in our tests, it missed measured formation enthalpies by 0.07 eV per atom and volumes by 3% on average."}, "notes": ["A learned potential took the relaxation's first steps, and DFT finished it. No distortion of lower symmetry was looked for, except any that an order of spins or orbitals brings, so the crystal may be unstable against one.", "The values with spin–orbit coupling rest on a further run, with no atom moved. All the others leave it out. In our tests on six compounds, our DFT code and VASP differed by 0.01 eV per atom on average in the coupling's effect on the formation energy.", "The hull is built from a list of measured and predicted phases of these elements, in the same method. Most of those were relaxed by a learned potential and then loosely by DFT, which in a few left the potential's cell as it was.", "The states at the Fermi level are averaged over about 0.1 eV.", "Our list of phases has no other structure of this formula, so none was compared.", "Nearly all the compounds of At from which the hull is built are copies of like elements' compounds, so a missing competing phase is likelier than usual.", "Spin–orbit coupling, left out unless a result names it, is strong in At. In our r²SCAN tests it raised four astatides' formation energies by 0.2 eV per At atom, lowered KAtF₄'s by as much, and narrowed the astatides' gaps by up to 0.9 eV.", "Astatine has no stable isotope, so this crystal is radioactive."], "values": {"formation_energy_eV_per_atom": -1.255, "energy_above_hull_meV_per_atom": 8, "band_gap_eV": 0.0, "states_at_fermi_level_per_eV_per_atom": 0.22, "unenhanced_sommerfeld_coefficient_mJ_per_K2_per_mol_of_atoms": 0.51, "density_g_per_cm3": 6.22, "volume_Å3_per_atom": 36.47, "magnetic_order": "none", "formation_energy_with_spin_orbit_eV_per_atom": -1.162, "band_gap_with_spin_orbit_eV": 0.0, "states_at_fermi_level_with_spin_orbit_per_eV_per_atom": 0.26, "dimensions_of_bonding": 1, "is_polar": false, "nearest_neighbours_Å": {"Zr–Cl": 2.54, "Zr–At": 3.01}, "neighbours": {"Zr": "2 Cl at 2.54 Å (180° apart), 4 At at 3.01 Å and 2 Zr at 3.18 Å [ZrCl₂At₄ octahedron]", "At": "2 Zr at 3.01 Å (64° apart)", "Cl": "2 Zr at 2.54 Å (77° apart)"}, "lowest_mixture_of_other_formulas": [{"formula": "ZrAt3", "space_group": "Pmmn", "share_of_atoms": 0.667, "formation_energy_eV_per_atom": -0.836, "structure_is_by_analogy": true}, {"formula": "ZrCl4", "space_group": "P2/c", "share_of_atoms": 0.208, "formation_energy_eV_per_atom": -2.161, "structure_is_from": "the Materials Project"}, {"formula": "ZrCl2", "space_group": "R3m", "share_of_atoms": 0.125, "formation_energy_eV_per_atom": -2.04, "structure_is_from": "the Materials Project"}], "energy_above_that_mixture_meV_per_atom": 8}, "structure": {"cell": {"a": 13.822, "b": 6.646, "c": 6.352}, "sites": [["Zr", "4a", 0, 0, 0], ["At", "8g", 0.1559, 0.2075, 0.25], ["Cl", "4c", 0, 0.7016, 0.25]], "relaxed_in": "r²SCAN+rVV10", "before_relaxation": {"source": "a guess, made by putting other elements into another crystal's structure, with its cell estimated from like compounds, by learned potentials and a fit to DFT's volumes", "space_group": "Cmcm", "cell": {"a": 14.651, "b": 7.124, "c": 6.603}, "sites": [["Zr", "4a", 0, 0, 0], ["At", "8g", 0.1445, 0.1959, 0.25], ["Cl", "4c", 0, 0.7267, 0.25]]}}, "notes_on_the_results": {"notes": ["The strongest bonds, judged by their lengths, form chains, and the shortest contact between those is At–Cl at 3.93 Å.", "The formation energy is relative to ω-Zr (lower in r²SCAN+rVV10 than its usual form), solid At₂ (a calculated form, as the solid has never been made) and Cl₂ molecules.", "Weak moments appear on a coarse mesh of k-points, but not on the finest.", "It has no gap, as the valence and conduction bands overlap, by at least 0.41 eV.", "With spin–orbit coupling it has no gap, as the valence and conduction bands overlap by at least 0.39 eV. Without it there is none, as they overlap by at least 0.41 eV. The two overlaps come from different k-points, so a change in them needn't all be the coupling's."]}, "run_times": {"relaxation_and_ground_state": ["The learned potential PET-MAD, first guess at the structure, which DFT may not use (8 atoms): 13 s on 4 vCPUs (AMD EPYC).", "Our DFT code, r²SCAN+rVV10 single point, 5 runs (8 atoms): from 32 s (120 k-points, light settings) to 1.7 min (120 k-points, spin-polarised, light settings) on 4 vCPUs (Intel Xeon), summing to 5.5 min.", "Our DFT code, r²SCAN+rVV10 relaxation, unconverged (8 atoms, 128 k-points, spin-polarised, 30 steps): 8.8 min on 16 vCPUs (Intel Xeon).", "Our DFT code, r²SCAN+rVV10 relaxation, 3 runs (8 atoms, spin-polarised): from 48 s (128 k-points, 2 steps) to 4.6 min (336 k-points, 8 steps) on 16 vCPUs (Intel Xeon), summing to 9.0 min.", "Our DFT code, r²SCAN+rVV10 single point with band energies, 2 runs (8 atoms, 144 k-points): 40 s (bands at 147 k-points) and 71 s (bands at 428 k-points) on 16 vCPUs (Intel Xeon).", "Our DFT code, r²SCAN+rVV10 single point with band energies (8 atoms, 144 k-points, bands at 8 k-points): 53 s on 4 vCPUs (Intel Xeon).", "Our DFT code, r²SCAN+rVV10 single point with density of states (8 atoms, 90 k-points, 720-point k-mesh for the density of states): 31 s on 16 vCPUs (Intel Xeon).", "Our DFT code, r²SCAN+rVV10+SOC single point with density of states (8 atoms, 90 k-points, 720-point k-mesh for the density of states): 4.4 min on 16 vCPUs (Intel Xeon).", "Our DFT code, r²SCAN+rVV10+SOC single point with band energies (8 atoms, 90 k-points, bands at 11 k-points): 1.9 min on 16 vCPUs (Intel Xeon).", "Together these used 7.5 vCPU-hours."]}}